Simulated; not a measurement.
{"formula": "K2AgNbS4", "space_group": "Fddd", "property": "band gap", "method": {"name": "HSE06, without phonons or spin–orbit coupling, but for the values that name the coupling", "program": "dft", "known_error": "In our tests on nine compounds of Cu with an early transition metal, HSE06 was usually too wide, by 0.3 eV on average, and in two such oxides of Ag it was within 0.25."}, "notes": ["HSE06's band edges were sought on its k-mesh, at points where the ground state's bands lie at or near their edges, and where its own levels pointed to a narrower gap. So a place that symmetry doesn't fix is usually taken from those bands, and is only rough.", "Coordinates of k are in the reciprocal axes of the conventional cell."], "structure": {"origin_choice": 2, "cell": {"a": 5.889, "b": 13.079, "c": 22.374}, "sites": [["K", "16g", 0.125, 0.125, 0.4434], ["Ag", "8a", 0.125, 0.125, 0.125], ["Nb", "8b", 0.125, 0.125, 0.625], ["S", "32h", 0.0904, 0.2701, 0.9343]], "relaxed_in": "r²SCAN+rVV10", "starting_structure": "a measured one from the Crystallography Open Database"}, "values": {"band_gap_eV": 3.06, "gap_type": "direct", "valence_top_at": "near k = (0.49, 0, 0)", "conduction_bottom_at": "near k = (0.49, 0, 0)", "least_direct_gap_eV": 3.06, "band_gap_with_spin_orbit_eV": 3.06}, "ground_state": {"method": "r²SCAN+rVV10", "program": "dft", "energy_above_hull_meV_per_atom": 0, "band_gap_eV": 2.4, "magnetic_order": "none"}, "notes_on_the_results": {"notes": ["Spin–orbit coupling doesn't change the gap in r²SCAN on this structure, and so is taken not to change HSE06's."]}, "run_times": {"this_property": ["HSE06 single point with band energies (16 atoms, 30 k-points, bands at 4 k-points): 39 s on 16 vCPUs (AMD EPYC).", "r²SCAN single point, 2 runs (16 atoms): 11 s (20 k-points) and 24 s (120 k-points) on 4 vCPUs (AMD EPYC).", "r²SCAN single point with band energies, 2 runs (16 atoms, 20 k-points): 9 s (bands at 40 k-points) and 11 s (bands at 42 k-points) on 16 vCPUs (AMD EPYC).", "r²SCAN single point with band energies (16 atoms, 20 k-points, bands at 28 k-points): 18 s on 4 vCPUs (AMD EPYC).", "r²SCAN+SOC single point with band energies (16 atoms, 20 k-points, with a search for the band edges over many further k-points): 18 s on 16 vCPUs (AMD EPYC).", "Together these used 24 vCPU-minutes.", "Of these, the runs added for a study of the band edges with spin–orbit coupling (methods run: r²SCAN, r²SCAN+SOC) used 14 vCPU-minutes.", "A calculation may also rest on runs that weren't added for it."]}}